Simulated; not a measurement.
{"formula": "Cs2PoF7", "space_group": "C2/c", "property": "relaxed structure and formation energy", "method": {"name": "r²SCAN", "program": "our DFT code", "known_error": "On oxides and halides in our tests, it missed measured formation enthalpies by 0.07 eV per atom and volumes by 1% on average."}, "notes": ["The values with spin–orbit coupling rest on a further run, with no atom moved and the spins started along c. All the others leave it out. In our tests on six compounds, our DFT code and VASP differed by 0.01 eV per atom on average in the coupling's effect on the formation energy.", "Without spin–orbit coupling, which lowers free atoms of Tl, Pb, Bi and Po, the cohesive energy is too high.", "The density takes Po's mass number as 209.", "A label such as F1 counts that element's sites, in the structure's order.", "The formation energy is relative to bcc Cs, simple cubic Po and F₂ molecules.", "Our list of phases has no other structure of this formula, so none was compared.", "Nearly all the compounds of Po from which the hull is built are copies of like elements' compounds, so a missing competing phase is likelier than usual.", "Polonium has no stable isotope, so this crystal is radioactive.", "Its gap is called direct or indirect in the zone of the magnetic cell, which is twice as large as the crystal's primitive cell and folds its bands.", "Without spin–orbit coupling, the gap in r²SCAN of a compound of Pb, Bi or Po can be far wider than the real one, as it is in PbTe and Bi₂Te₃.", "r²SCAN can choose the wrong magnetic order, or give one to a crystal that really has none."], "caution": "Some of these results are doubtful; see the notes after them.", "structure": {"cell": {"a": 15.314, "b": 7.25, "c": 8.857, "beta": 130}, "sites": [["Cs", "8f", 0.1709, 0.0071, 0.2189], ["Po", "4e", 0, 0.5517, 0.25], ["F", "4e", 0, 0.8476, 0.25], ["F", "8f", 0.0713, 0.3718, 0.0373], ["F", "8f", 0.1057, 0.317, 0.4135], ["F", "8f", 0.1588, 0.3758, 0.8348]], "relaxed_in": "r²SCAN", "before_relaxation": {"source": "a guess, made by putting other elements into another crystal's structure, with its cell estimated from like compounds, by learned potentials and a fit to DFT's volumes", "space_group": "C2/c", "cell": {"a": 15.1, "b": 7.378, "c": 10.519, "beta": 131.29}, "sites": [["Cs", "8f", 0.1745, 0.0574, 0.254], ["Po", "4e", 0, 0.582, 0.25], ["F", "4e", 0, 0.8673, 0.25], ["F", "8f", 0.0864, 0.3608, 0.0026], ["F", "8f", 0.11, 0.3504, 0.3809], ["F", "8f", 0.1506, 0.3584, 0.7859]]}}, "values": {"formation_energy_eV_per_atom": -2.525, "energy_above_hull_meV_per_atom": 0, "cohesive_energy_eV_per_atom": 3.49, "band_gap_eV": 0.57, "gap_is_direct": false, "least_direct_gap_eV": 0.59, "density_g_per_cm3": 5.36, "volume_Å3_per_atom": 18.83, "magnetic_order": "antiferromagnetic", "kind_of_order_is_decided_in_this_method": true, "net_moment_μB_per_formula_unit": 0.0, "formation_energy_with_spin_orbit_eV_per_atom": -2.441, "band_gap_with_spin_orbit_eV": 0.57, "dimensions_of_bonding": 3, "is_polar": false, "nearest_neighbours_Å": {"Po–F": 2.1, "Cs–F": 2.96}, "neighbours": {"Cs": "10 F at 2.96 to 3.35 Å [1 more F at 3.95 Å]", "Po": "7 F (4 at 2.10, 2 at 2.14 and 1 at 2.15 Å)", "F1": "1 Po at 2.15 Å and 4 Cs (2 at 3.03 and 2 at 3.35 Å)", "F2": "1 Po at 2.10 Å and 2 Cs at 2.96 and 3.20 Å", "F3": "1 Po at 2.14 Å and 3 Cs (1 at 3.10, 1 at 3.22 and 1 at 3.35 Å)", "F4": "1 Po at 2.10 Å and 3 Cs (1 at 3.01, 1 at 3.06 and 1 at 3.17 Å)"}, "lowest_mixture_of_other_formulas": [{"formula": "Cs3PoF8", "space_group": "I-42m", "share_of_atoms": 0.6, "formation_energy_eV_per_atom": -2.598, "structure_is_by_analogy": true}, {"formula": "CsPoF6", "space_group": "R-3m", "share_of_atoms": 0.4, "formation_energy_eV_per_atom": -2.353, "structure_is_by_analogy": true}], "energy_above_that_mixture_meV_per_atom": -25}, "notes_on_the_results": {"notes": ["DFT reaches this structure both by itself and after a learned potential has taken the relaxation's first steps. No distortion of lower symmetry was looked for, except any that an order of spins or orbitals brings, so the crystal may be unstable against one.", "The hull is built from a list of measured and predicted phases of these elements, in the same method. Most of those were relaxed by a learned potential and then loosely by DFT, which in a few left the potential's cell as it was. Unlike the crystal, the competing phases and elements weren't searched for opposed orders of spins that no one atom holds, which could lower some of them.", "The crystal's relaxation moved far from the starting structure.", "The relaxed crystal is itself among the listed phases, one built by analogy with a form of Cs₂PaF₇.", "Each spin is spread over several atoms or lies between them. The spin density's absolute value adds up to 1.09 μB per formula unit, and the moments within atomic spheres, without their signs, to 0.90. The state that counts as parallel spins has a net moment of 1.00 μB per formula unit.", "Spin–orbit coupling changes the gap by at most a third, and on average narrows the direct gaps by under a third of the least one, so the bands are taken not to be inverted by it. Its band edges weren't searched for again with spin–orbit coupling, so its gap with that may be too wide."]}, "run_times": {"relaxation_and_ground_state": ["The learned potential PET-MAD, first guess at the structure, which DFT may not use (20 atoms): 12 s on 4 vCPUs (AMD EPYC).", "Our DFT code, r²SCAN single point, 20 runs: from 30 s (20 atoms, 16 k-points, spin-polarised, light settings) to 9.3 min (40 atoms, 60 k-points, spin-polarised) on 4 vCPUs (Intel Xeon), summing to 57 min.", "Our DFT code, r²SCAN single point, 14 runs: from 13 s (20 atoms, 36 k-points, spin-polarised, light settings) to 4.1 min (40 atoms, 64 k-points, spin-polarised) on 16 vCPUs (Intel Xeon), summing to 12 min.", "Our DFT code, r²SCAN relaxation, 6 runs (20 atoms): from 35 s (30 k-points, spin-polarised, 2 steps) to 3.2 min (24 k-points, spin-polarised, 15 steps) on 16 vCPUs (Intel Xeon), summing to 11 min.", "Our DFT code, r²SCAN single point with band energies, 3 runs (40 atoms, spin-polarised): from 90 s (18 k-points, bands at 15 k-points) to 3.3 min (64 k-points, bands at 114 k-points) on 16 vCPUs, summing to 6.9 min.", "Our DFT code, r²SCAN+SOC single point with band energies (40 atoms, 18 k-points, bands at 15 k-points): 12 min on 16 vCPUs (Intel Xeon).", "Together these used 15 vCPU-hours."]}}